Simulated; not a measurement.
{"formula": "LiGaSe2", "space_group": "Pna2_1", "property": "the band gap as a Kohn–Sham gap plus an explicit derivative discontinuity", "method": {"name": "the GLLB-SC potential, starting from the crystal as relaxed in r²SCAN", "program": "GPAW 26.7.0", "run_in": "GLLB-SC", "in_general": "Kuisma and colleagues' potential (2010) models exact exchange, and jumps when an electron is added. It runs self-consistently on the ground state's structure, in any antiferromagnetic order, without spin–orbit coupling. Against measured gaps (Tran and Blaha's list, 2017), at measured cells, ours err by 0.35 eV without bias for 29 common s–p semiconductors. They average 0.8 eV too high for 19 wide-gap insulators, and 0.9 too low for four copper(I) compounds. GPAW gives the levels and the discontinuity, and our own scripts find the band edges. Any check in JDFTx uses pseudopotentials from an atomic solver of our own, since it can't read GPAW's files."}, "values": {"band_gap_in_GLLB-SC_in_eV": 3.68, "excess_of_the_least_direct_gap_over_the_band_gap_in_GLLB-SC_in_eV": 0}, "structure": {"cell": {"a": 6.878, "b": 8.278, "c": 6.591}, "sites": [["Li", "4a", 0.0875, 0.1218, 0], ["Ga", "4a", 0.0729, 0.626, 0.0032], ["Se", "4a", 0.0662, 0.6184, 0.3704], ["Se", "4a", 0.0937, 0.1346, 0.3871]], "relaxed_in": "r²SCAN", "starting_structure": "a measured one from the Crystallography Open Database"}, "notes_on_the_results": {"notes": ["Band gap in GLLB-SC, by GPAW, on the structure that r²SCAN gave: 3.68 eV, direct, at Γ.", "The Kohn–Sham levels lie 2.64 eV apart, and the derivative discontinuity raises the empty ones by 1.04 eV.", "Band gap in r²SCAN itself, by our DFT code in the ground state: 2.73 eV, direct, at Γ."]}, "run_times": {"this_calculation": ["GPAW, GLLB-SC ground state and band-edge search (16 atoms, 36 k-points): 2.7 min on 16 vCPUs (AMD EPYC)."]}}